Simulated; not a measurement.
{"formula": "Sr3Sn5S12", "space_group": "Ia-3d", "property": "pair of antisites", "of": {"defect": "Sn and Sr on each other's sites", "charge": 0}, "method": {"name": "r²SCAN+rVV10 supercell, relaxed in a fixed cell", "program": "dft", "known_error": "It wasn't checked against measurement; in our tests larger cells changed it by up to 0.52 eV, and may change it by more where the two atoms aren't neighbours or leave their sites."}, "notes": ["Two nearby atoms of unlike elements, from among Sn and Sr, were exchanged in a supercell of 80 atoms that repeats every 13.9 Å, and all atoms were relaxed in the fixed cell.", "An element's sites are numbered in the order in which the structure lists them.", "The values leave out spin–orbit coupling."], "values": {"energy_to_exchange_two_nearby_atoms_eV": 0.53}, "structure": {"cell": {"a": 16.049}, "sites": [["Sr", "24c", 0.125, 0, 0.25], ["Sn", "16a", 0, 0, 0], ["Sn", "24d", 0.375, 0, 0.25], ["S", "96h", 0.0284, 0.0613, 0.6522]], "relaxed_in": "r²SCAN+rVV10", "starting_structure": "a calculated one from the Alexandria database"}, "ground_state": {"method": "r²SCAN+rVV10", "program": "dft", "energy_above_hull_meV_per_atom": 60, "magnetic_order": "none"}, "notes_on_the_results": {"notes": ["The cheapest pair is Sn1–Sr (4.49 Å), whose exchange takes 0.53 eV.", "The mean distance to the atoms that were nearest to each site goes from 2.67 to 2.90 Å with Sr on Sn1's site (6 S) and from 3.09 to 3.11 Å with Sn on Sr's site (8 S, which end at 2.76 to 3.46 Å). Those atoms are each site's nearest before the swap, and needn't be so afterwards.", "The final run's finer k-points raised the swap's energy by 0.32 eV, which is included. The swap is set against the supercell relaxed without it, which lies 0.07 eV under the undistorted crystal. A learned potential (PET-OMat) gave DFT its first guesses, and found no other low minimum by pushing the atoms around this pair, leaving aside any in which it goes back. Also relaxed: Sn2–Sr (4.01 Å), 0.90 eV higher. That comparison is only on the relaxation's coarser k-points.", "The remaining notes are on the crystal's structure and ground state.", "The ground state's Fermi level lies about 0.7 eV above a gap of about 0.9 eV, with 8 electrons between them for every 80 atoms."]}, "run_times": {"this_property": ["The learned potential PET-OMat, relaxations of a supercell with an antisite pair (80 atoms, 2 defect positions): 36 s on 16 vCPUs (AMD EPYC).", "r²SCAN+rVV10 relaxation in a fixed cell, 3 runs (80 atoms, 2×2×2 k-mesh): from 61 s (9 steps) to 2.7 min (6 steps) on 16 vCPUs, summing to 6.0 min.", "r²SCAN+rVV10 single point, 7 runs (80 atoms): from 19 s (2×2×2 k-mesh) to 4.5 min (3×3×3 k-mesh) on 16 vCPUs, summing to 9.0 min.", "Together these used 4.2 vCPU-hours.", "Its runs, timed or not, include those on the perfect crystal."]}}